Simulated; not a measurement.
{"formula": "Ca3Au3Ga8", "space_group": "C2/m", "property": "relaxed structure and formation energy", "method": {"name": "r²SCAN", "program": "our DFT code", "known_error": "On alloys and other crystals with few anions or none in our tests, it missed measured formation enthalpies by 0.05 eV per atom and volumes by 1.5% on average. Its competing phases and elements may have used any of our builds. Put on one zero, their energies agreed within 0.13 meV per atom in nine of ten, but about one magnetic run in fifty ended in another state."}, "notes": ["A learned potential took the relaxation's first steps, and DFT finished it. No distortion of lower symmetry was looked for, except any that an order of spins or orbitals brings, so the crystal may be unstable against one.", "The values with spin–orbit coupling rest on a further run, with no atom moved. All the others leave it out. In our tests on six compounds, our DFT code and VASP differed by 0.01 eV per atom on average in the coupling's effect on the formation energy.", "The hull is built from a list of measured and predicted phases of these elements, in the same method. Most of those were relaxed by a learned potential and then loosely by DFT, which in a few left the potential's cell as it was.", "In our tests the cohesive energies of 22 transition metals missed by 0.4 eV per atom on average, and a compound carries its elements' errors in proportion.", "The states at the Fermi level are averaged over about 0.1 eV.", "A label such as Ca1 counts that element's sites, in the structure's order.", "The formation energy is relative to fcc Ca, fcc Au and α-Ga.", "Our list of phases has no other structure of this formula, so none was compared."], "structure": {"cell": {"a": 15.949, "b": 4.354, "c": 9.693, "beta": 126.53}, "sites": [["Ca", "2a", 0, 0, 0], ["Ca", "4i", 0.2965, 0, 0.2926], ["Au", "2c", 0, 0, 0.5], ["Au", "4i", 0.3499, 0, 0.9872], ["Ga", "4i", 0.1456, 0, 0.864], ["Ga", "4i", 0.1465, 0, 0.4284], ["Ga", "4i", 0.3404, 0, 0.7107], ["Ga", "4i", 0.497, 0, 0.6834]], "relaxed_in": "r²SCAN", "before_relaxation": {"source": "a calculated one from the Alexandria database", "space_group": "C2/m", "cell": {"a": 16.089, "b": 4.414, "c": 9.864, "beta": 126.95}, "sites": [["Ca", "2a", 0, 0, 0], ["Ca", "4i", 0.2968, 0, 0.2938], ["Au", "2c", 0, 0, 0.5], ["Au", "4i", 0.3485, 0, 0.9831], ["Ga", "4i", 0.1438, 0, 0.8619], ["Ga", "4i", 0.1451, 0, 0.4263], ["Ga", "4i", 0.3412, 0, 0.7102], ["Ga", "4i", 0.4985, 0, 0.6839]]}}, "values": {"formation_energy_eV_per_atom": -0.539, "energy_above_hull_meV_per_atom": 44, "cohesive_energy_eV_per_atom": 3.34, "band_gap_eV": 0.0, "states_at_fermi_level_per_eV_per_atom": 0.27, "unenhanced_sommerfeld_coefficient_mJ_per_K2_per_mol_of_atoms": 0.63, "density_g_per_cm3": 7.79, "volume_Å3_per_atom": 19.31, "magnetic_order": "none", "formation_energy_with_spin_orbit_eV_per_atom": -0.552, "band_gap_with_spin_orbit_eV": 0.0, "states_at_fermi_level_with_spin_orbit_per_eV_per_atom": 0.27, "dimensions_of_bonding": 3, "is_polar": false, "nearest_neighbours_Å": {"Au–Ga": 2.59, "Ga–Ga": 2.63, "Ca–Ga": 3.07, "Ca–Au": 3.16}, "neighbours": {"Ca1": "4 Au at 3.18 Å, 12 Ga at 3.25 to 3.74 Å and 2 Ca at 3.80 Å", "Ca2": "11 Ga at 3.07 to 3.68 Å, 5 Au (2 at 3.16, 2 at 3.40 and 1 at 3.54 Å) and 1 Ca at 3.80 Å", "Au1": "8 Ga (2 at 2.81, 4 at 2.83 and 2 at 2.84 Å) and 4 Ca at 3.40 Å [cuboctahedron]", "Au2": "5 Ga (3 at 2.59, 1 at 2.62 and 1 at 2.72 Å) and 4 Ca (2 at 3.16 and 2 at 3.18 Å)", "Ga1": "4 Au (2 at 2.59, 1 at 2.72 and 1 at 2.84 Å), 2 Ga at 2.91 Å and 4 Ca (2 at 3.09, 1 at 3.28 and 1 at 3.34 Å)", "Ga2": "5 Ga (2 at 2.63, 1 at 2.64 and 2 at 2.86 Å), 1 Au at 2.81 Å and 4 Ca (2 at 3.15, 1 at 3.34 and 1 at 3.35 Å)", "Ga3": "1 Au at 2.59 Å, 4 Ga (2 at 2.63, 1 at 2.64 and 1 at 2.66 Å) and 4 Ca (2 at 3.07 and 2 at 3.25 Å)", "Ga4": "3 Au (1 at 2.62 and 2 at 2.83 Å), 5 Ga (1 at 2.66, 2 at 2.86 and 2 at 2.91 Å) and 2 Ca at 3.16 and 3.19 Å"}, "shortest_distances_of_other_pairs_Å": {"Au–Au": 3.99}, "lowest_mixture_of_other_formulas": [{"formula": "CaAuGa3", "space_group": "Cmcm", "share_of_atoms": 0.893, "formation_energy_eV_per_atom": -0.56, "structure_is_by_analogy": true}, {"formula": "CaAuGa", "space_group": "Imm2", "share_of_atoms": 0.107, "formation_energy_eV_per_atom": -0.776, "structure_is_by_analogy": true}], "energy_above_that_mixture_meV_per_atom": 44}, "notes_on_the_results": {"notes": ["The CaAuGa in the mixture lies 7 meV per atom below a measured form, which is in space group Pnma (COD 1510615).", "The relaxed crystal is itself among the listed phases, one from Alexandria.", "No moments survive from a start with parallel spins."]}, "run_times": {"relaxation_and_ground_state": ["The learned potential PET-MAD, first guess at the structure, which DFT may not use (14 atoms): 17 s on 4 vCPUs (AMD EPYC).", "Our DFT code, r²SCAN single point, 2 runs (14 atoms): 20 s (135 k-points, light settings) and 22 s (40 k-points, spin-polarised) on 4 vCPUs.", "Our DFT code, r²SCAN single point, 2 runs (14 atoms): 7 s (135 k-points, spin-polarised, light settings) and 19 s (375 k-points) on 16 vCPUs (AMD EPYC).", "Our DFT code, r²SCAN relaxation (14 atoms, 135 k-points, 6 steps): 18 s on 16 vCPUs (AMD EPYC).", "Our DFT code, r²SCAN single point with band energies (14 atoms, 160 k-points, bands at 241 k-points): 20 s on 16 vCPUs (AMD EPYC).", "Our DFT code, r²SCAN single point with density of states (14 atoms, 81 k-points, 648-point k-mesh for the density of states): 17 s on 16 vCPUs (AMD EPYC).", "Our DFT code, r²SCAN+SOC single point with density of states (14 atoms, 81 k-points, 648-point k-mesh for the density of states): 71 s on 16 vCPUs (AMD EPYC).", "Together these used 44 vCPU-minutes."]}}